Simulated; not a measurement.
{"formula": "AuIn6Sn2", "space_group": "P-62m", "property": "Bader charges", "method": {"name": "r²SCAN, with Bader's analysis of the density", "program": "our DFT code", "known_error": "In our tests on over 100 crystals, our DFT code's and VASP's mean charges of an element differed by 0.01 e in the median, and by about 0.3 e at most, in perchlorates, where our DFT code's match a calculation with all the electrons."}, "notes": ["Sites are numbered by element in the order of the structure's list, and are given only where an element's atoms differ by 0.05 e or more.", "A Bader charge is not an oxidation state: in a salt it's usually smaller, and in an alloy it also counts how the atoms share the space.", "Our own script averages the atoms' charges, and gives any maximum of the density on a bond between two like atoms of a non-metal or metalloid to those atoms.", "Electrons between the atoms, as in an electride, count as an atom's unless the density has a maximum there.", "The values leave out spin–orbit coupling.", "The remaining notes are on the crystal's structure and ground state.", "r²SCAN puts grey tin, the reference for Sn, about 0.1 eV per atom too far below white tin, the metal (against the real difference in Mehl et al., arXiv:2010.07168). So a metal's formation energy can be about 0.1 eV too high for each Sn atom, as our fit to measured intermetallics also finds, with a wide scatter. That changes its energy above the hull only where elemental Sn is a competing phase."], "structure": {"cell": {"a": 7.855, "c": 4.352}, "sites": [["Au", "1a", 0, 0, 0], ["In", "3f", 0.3847, 0, 0], ["In", "3g", 0.7541, 0, 0.5], ["Sn", "2d", "1/3", "2/3", 0.5]], "relaxed_in": "r²SCAN", "starting_structure": "a calculated one from the Alexandria database"}, "values": {"mean_charges_e": {"Au": -1.08, "In": 0.28, "Sn": -0.3}, "charges_of_unlike_sites_e": {"In1": 0.25, "In2": 0.31}, "mean_basin_volumes_Å3": {"Au": 25.9, "In": 24.7, "Sn": 29.2}}, "ground_state": {"method": "r²SCAN", "program": "our DFT code", "energy_above_hull_meV_per_atom": 69, "magnetic_order": "none"}, "run_times": {"this_property": ["Our DFT code, r²SCAN single point with Bader charges (9 atoms, 588 k-points): 36 s on 4 vCPUs (AMD EPYC)."]}}